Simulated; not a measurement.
{"formula": "Y3IrO7", "space_group": "Cmcm", "property": "infrared spectrum", "method": {"name": "r²SCAN, from the harmonic vibrations at Γ and the Born charges, with those charges from Berry phases, and with the electronic permittivity in HSE06", "program": "dft", "known_error": "In our tests of r²SCAN on 200 measured infrared and Raman lines of 41 crystals, half of the frequencies were within 1.6% and nine in ten within 7%, soft ones worst, but no intensity was compared with a measurement; none of those tests was on a magnet."}, "notes": ["In our tests HSE06's electronic permittivity was 5% below the measured one in MnO, and 7 to 25% below PBEsol+U's in four oxides.", "By symmetry, the optical modes are 8Ag + 8B1g + 4B2g + 7B3g, seen in Raman spectra alone; 10B1u + 11B2u + 9B3u, seen in infrared spectra alone; and 6Au, seen in neither.", "Only a few kinds of bond are examined in naming a mode's motion, so it may also stretch others.", "The magnetic order has less symmetry than the atoms, and the modes are averaged over its domains, so any splitting that it causes is left out.", "The lines are at their harmonic, transverse frequencies. Stability away from Γ wasn't calculated. Intensities are areas, averaged over directions and for a mole of the formula as it's written. A relative one has the largest as 100, and is null where symmetry forbids the line. Brackets give the direction of the field that is absorbed. Only the main shares of the kinetic energy are given.", "The values leave out spin–orbit coupling.", "The remaining notes are on the crystal's structure and ground state.", "The magnetic orders were compared without spin–orbit coupling, which is strong on Ir, and can change which is lowest.", "r²SCAN can choose the wrong magnetic order, or give one to a crystal that really has none."], "caution": "Some of these results are doubtful; see the notes after them.", "values": {"infrared_active_lines": 30, "strongest_line_cm-1": 295, "its_intensity_km_per_mol": 1464, "total_intensity_km_per_mol": 11913, "highest_polar_longitudinal_frequency_cm-1": 730, "lines": [{"frequency_cm-1": 33, "symmetry": "Au", "relative_intensity": null, "raman_active": false, "kinetic_energy": "Y 94%"}, {"frequency_cm-1": 45, "symmetry": "B3u (∥ a)", "relative_intensity": 22, "raman_active": false, "kinetic_energy": "Y 84%"}, {"frequency_cm-1": 102, "symmetry": "B1g", "relative_intensity": null, "raman_active": true, "kinetic_energy": "Y 67%, O 33%"}, {"frequency_cm-1": 106, "symmetry": "B2u (∥ b)", "relative_intensity": 0, "raman_active": false, "kinetic_energy": "Y 63%, Ir 26%"}, {"frequency_cm-1": 116, "symmetry": "Au", "relative_intensity": null, "raman_active": false, "kinetic_energy": "Y 56%, Ir 29%"}, {"frequency_cm-1": 117, "symmetry": "B1u (∥ c)", "relative_intensity": 2, "raman_active": false, "kinetic_energy": "Y 80%"}, {"frequency_cm-1": 134, "symmetry": "B2g", "relative_intensity": null, "raman_active": true, "kinetic_energy": "O 59%, Y 41%"}, {"frequency_cm-1": 144, "symmetry": "B1u (∥ c)", "relative_intensity": 2, "raman_active": false, "kinetic_energy": "Y 55%, Ir 34%"}, {"frequency_cm-1": 150, "symmetry": "Au", "relative_intensity": null, "raman_active": false, "kinetic_energy": "Ir 46%, Y 39%, O 15%"}, {"frequency_cm-1": 151, "symmetry": "B1u (∥ c)", "relative_intensity": 0, "raman_active": false, "kinetic_energy": "Ir 71%, O 23%"}, {"frequency_cm-1": 153, "symmetry": "B1g", "relative_intensity": null, "raman_active": true, "kinetic_energy": "Y 63%, O 37%"}, {"frequency_cm-1": 157, "symmetry": "B3u (∥ a)", "relative_intensity": 31, "raman_active": false, "kinetic_energy": "Y 77%, O 19%"}, {"frequency_cm-1": 168, "symmetry": "Ag", "relative_intensity": null, "raman_active": true, "kinetic_energy": "Y 94%"}, {"frequency_cm-1": 174, "symmetry": "B1u (∥ c)", "relative_intensity": 0, "raman_active": false, "kinetic_energy": "Y 85%"}, {"frequency_cm-1": 177, "symmetry": "B3u (∥ a)", "relative_intensity": 17, "raman_active": false, "kinetic_energy": "Y 62%, Ir 27%"}, {"frequency_cm-1": 191, "symmetry": "B1g", "relative_intensity": null, "raman_active": true, "kinetic_energy": "Y 61%, O 39%"}, {"frequency_cm-1": 204, "symmetry": "B2u (∥ b)", "relative_intensity": 11, "raman_active": false, "kinetic_energy": "Ir 74%, Y 19%"}, {"frequency_cm-1": 209, "symmetry": "B2g", "relative_intensity": null, "raman_active": true, "kinetic_energy": "Y 50%, O 50%"}, {"frequency_cm-1": 215, "symmetry": "B1u (∥ c)", "relative_intensity": 2, "raman_active": false, "kinetic_energy": "O 83%"}, {"frequency_cm-1": 217, "symmetry": "B2u (∥ b)", "relative_intensity": 39, "raman_active": false, "kinetic_energy": "O 47%, Y 41%"}, {"frequency_cm-1": 233, "symmetry": "B2u (∥ b)", "relative_intensity": 5, "raman_active": false, "kinetic_energy": "Y 57%, Ir 24%, O 19%"}, {"frequency_cm-1": 237, "symmetry": "B3g", "relative_intensity": null, "raman_active": true, "kinetic_energy": "Y 94%"}, {"frequency_cm-1": 241, "symmetry": "Ag", "relative_intensity": null, "raman_active": true, "kinetic_energy": "Y 84%, O 16%"}, {"frequency_cm-1": 243, "symmetry": "B2u (∥ b)", "relative_intensity": 4, "raman_active": false, "kinetic_energy": "Y 81%, O 16%"}, {"frequency_cm-1": 256, "symmetry": "B1g", "relative_intensity": null, "raman_active": true, "kinetic_energy": "O 100%"}, {"frequency_cm-1": 295, "symmetry": "B1u (∥ c)", "relative_intensity": 100, "raman_active": false, "kinetic_energy": "O 86%"}, {"frequency_cm-1": 313, "symmetry": "B2u (∥ b)", "relative_intensity": 60, "raman_active": false, "kinetic_energy": "Y 63%, O 31%"}, {"frequency_cm-1": 323, "symmetry": "B3u (∥ a)", "relative_intensity": 15, "raman_active": false, "kinetic_energy": "O 83%"}, {"frequency_cm-1": 325, "symmetry": "B3g", "relative_intensity": null, "raman_active": true, "kinetic_energy": "O 100%"}, {"frequency_cm-1": 326, "symmetry": "B2u (∥ b)", "relative_intensity": 54, "raman_active": false, "kinetic_energy": "O 84%"}, {"frequency_cm-1": 331, "symmetry": "Ag", "relative_intensity": null, "raman_active": true, "kinetic_energy": "O 96%"}, {"frequency_cm-1": 340, "symmetry": "B2g", "relative_intensity": null, "raman_active": true, "kinetic_energy": "O 93%"}, {"frequency_cm-1": 343, "symmetry": "B3g", "relative_intensity": null, "raman_active": true, "kinetic_energy": "O 99%"}, {"frequency_cm-1": 344, "symmetry": "B1u (∥ c)", "relative_intensity": 9, "raman_active": false, "kinetic_energy": "O 90%"}, {"frequency_cm-1": 350, "symmetry": "Ag", "relative_intensity": null, "raman_active": true, "kinetic_energy": "O 86%"}, {"frequency_cm-1": 358, "symmetry": "Au", "relative_intensity": null, "raman_active": false, "kinetic_energy": "O 86%"}, {"frequency_cm-1": 359, "symmetry": "B3u (∥ a)", "relative_intensity": 23, "raman_active": false, "kinetic_energy": "O 83%"}, {"frequency_cm-1": 372, "symmetry": "Ag", "relative_intensity": null, "raman_active": true, "kinetic_energy": "O 97%"}, {"frequency_cm-1": 373, "symmetry": "Au", "relative_intensity": null, "raman_active": false, "kinetic_energy": "O 85%"}, {"frequency_cm-1": 384, "symmetry": "B3g", "relative_intensity": null, "raman_active": true, "kinetic_energy": "O 100%"}, {"frequency_cm-1": 385, "symmetry": "B1g", "relative_intensity": null, "raman_active": true, "kinetic_energy": "O 96%"}, {"frequency_cm-1": 395, "symmetry": "B1u (∥ c)", "relative_intensity": 38, "raman_active": false, "kinetic_energy": "O 90%"}, {"frequency_cm-1": 411, "symmetry": "B3u (∥ a)", "relative_intensity": 93, "raman_active": false, "kinetic_energy": "O 88%"}, {"frequency_cm-1": 426, "symmetry": "B2u (∥ b)", "relative_intensity": 35, "raman_active": false, "kinetic_energy": "O 87%"}, {"frequency_cm-1": 437, "symmetry": "Ag", "relative_intensity": null, "raman_active": true, "kinetic_energy": "O 99%"}, {"frequency_cm-1": 453, "symmetry": "B1g", "relative_intensity": null, "raman_active": true, "kinetic_energy": "O 96%"}, {"frequency_cm-1": 471, "symmetry": "B2u (∥ b)", "relative_intensity": 1, "raman_active": false, "kinetic_energy": "O 97%"}, {"frequency_cm-1": 474, "symmetry": "B3u (∥ a)", "relative_intensity": 43, "raman_active": false, "kinetic_energy": "O 96%"}, {"frequency_cm-1": 477, "symmetry": "B3g", "relative_intensity": null, "raman_active": true, "kinetic_energy": "O 96%"}, {"frequency_cm-1": 489, "symmetry": "B1g", "relative_intensity": null, "raman_active": true, "kinetic_energy": "O 99%"}, {"frequency_cm-1": 508, "symmetry": "B2g", "relative_intensity": null, "raman_active": true, "kinetic_energy": "O 98%", "motion": "stretches Ir–O"}, {"frequency_cm-1": 513, "symmetry": "B3u (∥ a)", "relative_intensity": 15, "raman_active": false, "kinetic_energy": "O 94%"}, {"frequency_cm-1": 538, "symmetry": "B1u (∥ c)", "relative_intensity": 28, "raman_active": false, "kinetic_energy": "O 92%", "motion": "stretches Ir–O"}, {"frequency_cm-1": 541, "symmetry": "Ag", "relative_intensity": null, "raman_active": true, "kinetic_energy": "O 100%"}, {"frequency_cm-1": 548, "symmetry": "B2u (∥ b)", "relative_intensity": 45, "raman_active": false, "kinetic_energy": "O 87%"}, {"frequency_cm-1": 578, "symmetry": "Au", "relative_intensity": null, "raman_active": false, "kinetic_energy": "O 93%", "motion": "stretches Ir–O"}, {"frequency_cm-1": 586, "symmetry": "B2u (∥ b)", "relative_intensity": 44, "raman_active": false, "kinetic_energy": "O 96%"}, {"frequency_cm-1": 623, "symmetry": "B3u (∥ a)", "relative_intensity": 34, "raman_active": false, "kinetic_energy": "O 97%", "motion": "stretches Ir–O"}, {"frequency_cm-1": 652, "symmetry": "B1g", "relative_intensity": null, "raman_active": true, "kinetic_energy": "O 100%", "motion": "stretches Ir–O"}, {"frequency_cm-1": 663, "symmetry": "B3g", "relative_intensity": null, "raman_active": true, "kinetic_energy": "O 100%", "motion": "stretches Ir–O"}, {"frequency_cm-1": 673, "symmetry": "B1u (∥ c)", "relative_intensity": 40, "raman_active": false, "kinetic_energy": "O 97%", "motion": "stretches Ir–O"}, {"frequency_cm-1": 724, "symmetry": "Ag", "relative_intensity": null, "raman_active": true, "kinetic_energy": "O 100%", "motion": "stretches Ir–O"}, {"frequency_cm-1": 745, "symmetry": "B3g", "relative_intensity": null, "raman_active": true, "kinetic_energy": "O 100%", "motion": "stretches Ir–O"}]}, "structure": {"cell": {"a": 7.414, "b": 10.44, "c": 7.356}, "sites": [["Y", "4a", 0, 0, 0], ["Y", "8g", 0.2339, 0.2663, 0.25], ["Ir", "4b", 0, 0.5, 0], ["O", "4c", 0, 0.1365, 0.25], ["O", "4c", 0, 0.4286, 0.25], ["O", "4c", 0, 0.8685, 0.25], ["O", "16h", 0.1974, 0.3771, 0.5275]], "relaxed_in": "r²SCAN", "starting_structure": "a calculated one from the Alexandria database"}, "ground_state": {"method": "r²SCAN", "program": "dft", "energy_above_hull_meV_per_atom": 0, "magnetic_order": "antiferromagnetic"}, "notes_on_the_results": {"notes": ["The second strongest line, at 411 cm⁻¹, is 93% as strong as the strongest, so a small error could make them change places.", "The Born charges, as means over directions and each element's atoms, are 4.08 for Y, 5.66 for Ir and −2.56 for O. A line's dipole needn't follow from the mean Born charges, since their principal values run from 3.03 to 5.01 for Y, from 4.13 to 6.51 for Ir and from −4.19 to −1.20 for O.", "The polar mode at 45 cm⁻¹ is so soft that it would need more k-points than we allow.", "The remaining notes are on the crystal's structure and ground state.", "The crystal's relaxation began in space group C222_1 with 22 atoms in the primitive cell, and ended within 0.03 Å of the higher symmetry of space group Cmcm.", "Learned potentials relaxed some other structures of this formula and put them higher, and DFT didn't calculate them, so one may still be lower.", "In its magnetic order, a distortion strains the crystal by up to 0.6% and shifts atoms by up to 0.04 Å, which is averaged out in the structure that is given.", "Without a U, the gap in r²SCAN of a compound with moments on an open d shell can be several times too narrow.", "By the formula's charges, its Ir has four 5d electrons, and in an octahedron spin–orbit coupling usually leaves such an ion with no moment (J = 0). So the real crystal may well have no moments on Ir, and no order of them. In our tests K₂OsBr₆ and Ba₂YIrO₆ kept their moments even with the coupling, though both are really non-magnetic (Warzanowski et al., doi:10.1103/PhysRevB.108.125120, 2023; and Hammerath et al., arXiv:1707.06027, 2017)."]}, "run_times": {"this_property": ["r²SCAN finite-difference Γ-point phonons with their ground state (44 atoms, 75 k-points, spin-polarised): 2.0 h on 16 vCPUs (AMD EPYC).", "r²SCAN single point with Berry-phase polarisation, 39 runs (44 atoms, 90 k-points, spin-polarised): 5.4 to 23 min each on 16 vCPUs, summing to 8.3 h.", "HSE06 single point (44 atoms, 16 k-points, spin-polarised): 2.2 min on 16 vCPUs (AMD EPYC).", "HSE06 DFPT permittivity and Born charges with their ground state (44 atoms, 16 k-points, spin-polarised): 1.7 h on 32 vCPUs (AMD EPYC).", "Together these used 219 vCPU-hours."]}}